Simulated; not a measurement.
{"formula": "La2CuInSe5", "space_group": "Pnma", "property": "electric field gradients and quadrupole couplings", "method": {"name": "r²SCAN", "program": "dft", "known_error": "In our tests on 74 crystals, 83 quadrupole couplings of various elements lay typically 10% from the measured ones, and within 25% four times in five, though small ones can be far off."}, "notes": ["The gradients are for atoms at rest. Vzz is the tensor's principal value of largest size. A coupling is the size of eQVzz/h, for the isotope's tabulated quadrupole moment Q (Stone, IAEA, INDC(NDS)-0833, 2021). A site's number counts its element's sites in the structure's order.", "Spin–orbit coupling is left out, which can move the gradients at and beside In. In our tests it moved some heavy elements' by next to nothing, and Bi's in Bi₂Se₃ by over half.", "The remaining notes are on the crystal's structure and ground state.", "r²SCAN puts Cu's and Ag's filled d levels too high, so such a compound's gap is typically 0.6 to 1.1 eV too narrow, and can close."], "caution": "Some of these results are doubtful; see the notes after them.", "values": {"sites": {"La1": {"Vzz_1e21_V_per_m2": -4.34, "asymmetry": 0.52, "isotope": "139La", "quadrupole_coupling_size_MHz": 21.6, "highest_NQR_line_MHz": 4.5}, "La2": {"Vzz_1e21_V_per_m2": 6.97, "asymmetry": 0.19, "isotope": "139La", "quadrupole_coupling_size_MHz": 34.7, "highest_NQR_line_MHz": 7.42}, "Cu": {"Vzz_1e21_V_per_m2": 2.25, "asymmetry": 0.58, "Vzz_axis": "towards a neighbouring Se", "isotope": "63Cu", "quadrupole_coupling_size_MHz": 12.0, "highest_NQR_line_MHz": 6.32}, "In": {"Vzz_1e21_V_per_m2": 3.29, "asymmetry": 0.22, "isotope": "115In", "quadrupole_coupling_size_MHz": 61.3, "highest_NQR_line_MHz": 10.2}, "Se1": {"Vzz_1e21_V_per_m2": 7.14, "asymmetry": 0.11}, "Se2": {"Vzz_1e21_V_per_m2": -11.3, "asymmetry": 0.94}, "Se3": {"Vzz_1e21_V_per_m2": -11.5, "asymmetry": 0.38}, "Se4": {"Vzz_1e21_V_per_m2": -11.2, "asymmetry": 0.58}, "Se5": {"Vzz_1e21_V_per_m2": 3.33, "asymmetry": 0.13}}}, "structure": {"cell": {"a": 12.188, "b": 4.121, "c": 17.594}, "sites": [["La", "4c", 0.0204, 0.25, 0.178], ["La", "4c", 0.3629, 0.25, 0.0933], ["Cu", "4c", 0.4244, 0.25, 0.498], ["In", "4c", 0.3083, 0.25, 0.8616], ["Se", "4c", 0.0148, 0.25, 0.6944], ["Se", "4c", 0.1022, 0.25, 0.9249], ["Se", "4c", 0.1098, 0.25, 0.4625], ["Se", "4c", 0.2585, 0.25, 0.2723], ["Se", "4c", 0.319, 0.25, 0.6133]], "relaxed_in": "r²SCAN", "starting_structure": "a measured one from the Crystallography Open Database"}, "ground_state": {"method": "r²SCAN", "program": "dft", "energy_above_hull_meV_per_atom": 0, "magnetic_order": "none"}, "notes_on_the_results": {"notes": ["By Löwdin's projections, Cu's d orbitals hold 9.79 electrons, and dxy + dx²−y² − (dxz + dyz)/2 − dz² is −0.02, with z along the axis of Vzz. These counts move charge from anions to cations, so they compare only between sites with like neighbours, and to about 0.03 electron. A positive imbalance makes Vzz more positive, but uneven p orbitals, which aren't counted, often outweigh it.", "Where the asymmetry is near 1, Vzz's sign and axis say little."]}, "run_times": {"this_property": ["r²SCAN single point with electric field gradients (36 atoms, 60 k-points): 42 s on 16 vCPUs (AMD EPYC).", "r²SCAN single point (36 atoms, 60 k-points): 68 s on 16 vCPUs (AMD EPYC).", "Together these used 29 vCPU-minutes."]}}